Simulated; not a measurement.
{"series": "The ions of Ni(OH)₂₋ₙ(dmamp)ₙ, in the gas", "what_changes": "the number of OH ligands that dmamp replaces, n", "about": "These values are gathered from the members' own records, and the series may have further members that aren't given here. A pair of members is compared in the methods that have both. The methods disagree on it if two put it in opposite orders, each by more than any stated margin, and it's otherwise too close to tell if one is within that margin. Signs are counted likewise. A percentage is null where the mean size is within the margin. Agreement between methods doesn't show that they're right.", "quantities": [{"quantity": "the vertical ionisation energy, in eV", "methods_and_checks": ["Single points in PySCF, in a triple-zeta basis with diffuse functions (quadruple zeta for CCSD(T)), on ωB97X-D3(BJ) structures, with a shared spin–orbit shift and, unless the value is vertical, zero-point energy. A member may never have been made. The check that follows covers only the members that are marked as within it. On 24 measured vertical ionisation energies of transition metals' compounds (d⁰ and d¹⁰ halides and oxides, metallocenes and two carbonyls), ωB97M-V is off by a mean of 0.22 eV (2.3%), which passes the limit of 5% that was set beforehand, as do its trends."], "members": [{"member": "Ni(OH)2", "note": "In B2GP-PLYP-D3(BJ), Ni(OH)2⁺ at the neutral's structure slid away from the electronic state that it started in.", "ωB97M-V": 10.58, "PBE0-D3(BJ)": 10.25, "r²SCAN-D4": 9.98, "B2GP-PLYP-D3(BJ)": 10.9, "CCSD(T)": 10.71}, {"member": "Ni(OH)(dmamp)", "note": "In ωB97M-V, Ni(OH)(dmamp)⁺ at the neutral's structure is a mixture of spins (⟨S²⟩ is 1.05, against 0.75 for a pure doublet), and no energy is corrected for that. In B2GP-PLYP-D3(BJ), Ni(OH)(dmamp)⁺ at the neutral's structure slid away from the electronic state that it started in.", "ωB97M-V": 8.58, "PBE0-D3(BJ)": 8.27, "r²SCAN-D4": 7.71, "B2GP-PLYP-D3(BJ)": 8.88}, {"member": "Ni(dmamp)2", "note": "In the reference determinant of B2GP-PLYP-D3(BJ), Ni(dmamp)2⁺ at the neutral's structure is a mixture of spins (⟨S²⟩ is 1.04, against 0.75 for a pure doublet), which makes B2GP-PLYP-D3(BJ) less sure.", "ωB97M-V": 6.7, "PBE0-D3(BJ)": 6.33, "r²SCAN-D4": 5.91, "B2GP-PLYP-D3(BJ)": 6.65}], "agreement": {"margin": 0.05, "all methods": {"on_each_member's_sign": {"agree": 3, "disagree": 0}, "on_each_pair's_order": {"agree": 3, "disagree": 0}}, "PBE0-D3(BJ) against ωB97M-V": {"on_each_member's_sign": {"agree": 3, "disagree": 0}, "on_each_pair's_order": {"agree": 3, "disagree": 0}, "mean_difference": -0.337, "mean_absolute_difference_as_percent_of_the_mean_size": 3.9, "mean_absolute_difference_in_changes_between_members_as_percent_of_their_mean_size": 1.5}, "r²SCAN-D4 against ωB97M-V": {"on_each_member's_sign": {"agree": 3, "disagree": 0}, "on_each_pair's_order": {"agree": 3, "disagree": 0}, "mean_difference": -0.753, "mean_absolute_difference_as_percent_of_the_mean_size": 8.7, "mean_absolute_difference_in_changes_between_members_as_percent_of_their_mean_size": 7.0}, "B2GP-PLYP-D3(BJ) against ωB97M-V": {"on_each_member's_sign": {"agree": 3, "disagree": 0}, "on_each_pair's_order": {"agree": 3, "disagree": 0}, "mean_difference": 0.19, "mean_absolute_difference_as_percent_of_the_mean_size": 2.6, "mean_absolute_difference_in_changes_between_members_as_percent_of_their_mean_size": 9.5}}}, {"quantity": "the adiabatic ionisation energy, in eV", "methods_and_checks": ["Single points in PySCF, in a triple-zeta basis with diffuse functions (quadruple zeta for CCSD(T)), on ωB97X-D3(BJ) structures, with a shared spin–orbit shift and, unless the value is vertical, zero-point energy. A member may never have been made. Each ion has the lowest form that any start reached. Other isomers weren't searched for, and may lie lower. The check that follows covers only the members that are marked as within it. On 23 measured adiabatic ionisation energies of transition metals' compounds (small oxides, carbonyls, Cp compounds and three monofluorides), ωB97M-V is off by a mean of 0.22 eV (2.9%), which passes the limit of 5% that was set beforehand, as do its trends."], "members": [{"member": "Ni(OH)2", "ωB97M-V": 10.25, "PBE0-D3(BJ)": 9.98, "r²SCAN-D4": 9.71, "B2GP-PLYP-D3(BJ)": 10.73, "CCSD(T)": 10.38}, {"member": "Ni(OH)(dmamp)", "note": "In the reference determinant of B2GP-PLYP-D3(BJ), Ni(OH)(dmamp)⁺ is a mixture of spins (⟨S²⟩ is 1.35, against 0.75 for a pure doublet), which makes B2GP-PLYP-D3(BJ) less sure.", "ωB97M-V": 8.07, "PBE0-D3(BJ)": 7.82, "r²SCAN-D4": 7.3, "B2GP-PLYP-D3(BJ)": 8.44}, {"member": "Ni(dmamp)2", "ωB97M-V": 6.38, "PBE0-D3(BJ)": 6.03, "r²SCAN-D4": 5.64, "B2GP-PLYP-D3(BJ)": 6.2}], "agreement": {"margin": 0.05, "all methods": {"on_each_member's_sign": {"agree": 3, "disagree": 0}, "on_each_pair's_order": {"agree": 3, "disagree": 0}}, "PBE0-D3(BJ) against ωB97M-V": {"on_each_member's_sign": {"agree": 3, "disagree": 0}, "on_each_pair's_order": {"agree": 3, "disagree": 0}, "mean_difference": -0.29, "mean_absolute_difference_as_percent_of_the_mean_size": 3.5, "mean_absolute_difference_in_changes_between_members_as_percent_of_their_mean_size": 2.6}, "r²SCAN-D4 against ωB97M-V": {"on_each_member's_sign": {"agree": 3, "disagree": 0}, "on_each_pair's_order": {"agree": 3, "disagree": 0}, "mean_difference": -0.683, "mean_absolute_difference_as_percent_of_the_mean_size": 8.3, "mean_absolute_difference_in_changes_between_members_as_percent_of_their_mean_size": 5.9}, "B2GP-PLYP-D3(BJ) against ωB97M-V": {"on_each_member's_sign": {"agree": 3, "disagree": 0}, "on_each_pair's_order": {"agree": 3, "disagree": 0}, "mean_difference": 0.223, "mean_absolute_difference_as_percent_of_the_mean_size": 4.2, "mean_absolute_difference_in_changes_between_members_as_percent_of_their_mean_size": 17.1}}}, {"quantity": "the adiabatic electron affinity, in eV", "methods_and_checks": ["Single points in PySCF, in a triple-zeta basis with diffuse functions (quadruple zeta for CCSD(T)), on ωB97X-D3(BJ) structures, with a shared spin–orbit shift and, unless the value is vertical, zero-point energy. A member may never have been made. Each ion has the lowest form that any start reached. Other isomers weren't searched for, and may lie lower. The check that follows covers only the members that are marked as within it. On 36 measured adiabatic electron affinities of transition metals' compounds (mostly oxides and carbonyls, with only two halides), ωB97M-V is off by a mean of 0.20 eV (9.8%), which passes the limit of 12% that was set beforehand, as do its trends."], "members": [{"member": "Ni(OH)2", "note": "In the reference determinant of B2GP-PLYP-D3(BJ), Ni(OH)2⁻ is a mixture of spins (⟨S²⟩ is 1.22, against 0.75 for a pure doublet), which makes B2GP-PLYP-D3(BJ) less sure.", "ωB97M-V": 1.62, "PBE0-D3(BJ)": 1.53, "r²SCAN-D4": 1.54, "B2GP-PLYP-D3(BJ)": 1.58, "CCSD(T)": 1.76}, {"member": "Ni(OH)(dmamp)", "note": "In the reference determinant of B2GP-PLYP-D3(BJ), Ni(OH)(dmamp)⁻ is a mixture of spins (⟨S²⟩ is 1.50, against 0.75 for a pure doublet), which makes B2GP-PLYP-D3(BJ) less sure. In B2GP-PLYP-D3(BJ), Ni(OH)(dmamp)⁻ slid away from the electronic state that it started in.", "ωB97M-V": 0.62, "PBE0-D3(BJ)": 0.48, "r²SCAN-D4": 0.47, "B2GP-PLYP-D3(BJ)": -0.06}, {"member": "Ni(dmamp)2", "ωB97M-V": 0.19, "PBE0-D3(BJ)": 0.2, "r²SCAN-D4": 0.06, "B2GP-PLYP-D3(BJ)": 0.54}], "agreement": {"margin": 0.05, "all methods": {"on_each_member's_sign": {"agree": 2, "disagree": 1}, "on_each_pair's_order": {"agree": 2, "disagree": 1}}, "PBE0-D3(BJ) against ωB97M-V": {"on_each_member's_sign": {"agree": 3, "disagree": 0}, "on_each_pair's_order": {"agree": 3, "disagree": 0}, "mean_difference": -0.0733, "mean_absolute_difference_as_percent_of_the_mean_size": 9.9, "mean_absolute_difference_in_changes_between_members_as_percent_of_their_mean_size": 10.5}, "r²SCAN-D4 against ωB97M-V": {"on_each_member's_sign": {"agree": 3, "disagree": 0}, "on_each_pair's_order": {"agree": 3, "disagree": 0}, "mean_difference": -0.12, "mean_absolute_difference_as_percent_of_the_mean_size": 14.8, "mean_absolute_difference_in_changes_between_members_as_percent_of_their_mean_size": 4.9}, "B2GP-PLYP-D3(BJ) against ωB97M-V": {"on_each_member's_sign": {"agree": 2, "disagree": 1}, "on_each_pair's_order": {"agree": 2, "disagree": 1}, "mean_difference": -0.123, "mean_absolute_difference_as_percent_of_the_mean_size": 44.0, "mean_absolute_difference_in_changes_between_members_as_percent_of_their_mean_size": 72.0}}}, {"quantity": "the peak of the total cross section for ionisation by electrons, in Å²", "methods_and_checks": ["The binary-encounter-Bethe (BEB) model, on PySCF's Hartree–Fock orbitals with its threshold moved to DFT's ionisation energy, or on G₀W₀'s levels from ωB97X-D3(BJ). Both have core potentials beyond Ne. On 1 measured peak cross section of a transition metal's compound, BEB on Hartree–Fock's levels is off by 0.30 Å² (2.0%), but that is too few to judge."], "members": [{"member": "Ni(OH)2", "BEB on Hartree–Fock's levels": 6.48, "BEB on G₀W₀'s levels": 7.74}, {"member": "Ni(OH)(dmamp)", "BEB on Hartree–Fock's levels": 22.2, "BEB on G₀W₀'s levels": 26.2}, {"member": "Ni(dmamp)2", "BEB on Hartree–Fock's levels": 39.5, "BEB on G₀W₀'s levels": 48.5}], "agreement": {"BEB on G₀W₀'s levels against BEB on Hartree–Fock's levels": {"on_each_member's_sign": {"agree": 3, "disagree": 0}, "on_each_pair's_order": {"agree": 3, "disagree": 0}, "mean_difference": 4.75, "mean_absolute_difference_as_percent_of_the_mean_size": 20.9, "mean_absolute_difference_in_changes_between_members_as_percent_of_their_mean_size": 23.4}}}, {"quantity": "the mean static electronic polarisability, in Å³", "methods_and_checks": ["ωB97M-V without its VV10 term, in PySCF, with all electrons in x2c-TZVPPall and diffuse functions. The polarisability is the electronic part alone, from the dipole in small static fields. The check that follows covers only the members that are marked as within it. On 16 measured polarisabilities (of hydrides, halides, three metallocenes and OsO4), ωB97M-V is off by a mean of 0.31 Å³ (3.6%), which passes the limit of 6% that was set beforehand, as do its trends."], "members": [{"member": "Ni(OH)2", "ωB97M-V": 5.28}, {"member": "Ni(OH)(dmamp)", "ωB97M-V": 17.2}, {"member": "Ni(dmamp)2", "ωB97M-V": 29.0}]}]}